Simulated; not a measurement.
{"material": "amorphous SiO₂/largely crystalline HfO₂ with an oxide layer of 75% Ba and 25% Tb", "family": "dipole layers between amorphous silica and largely crystalline hafnia", "design": {"dopant": "Tb", "codopant": "Ba", "share": 75}, "added_cations_1e14_per_cm2": {"Ba": 5.44, "Tb": 1.81}, "method": "Learned potentials made this structure. NEP89 quenched the two films, and PET-MAD relaxed them, and then, with every mass set to 25 u, melted the middle of the stack at 5000 K, held it at 3200 K for 4.5 ps, cooled it to 1400 K in 9 ps and then to 100 K, and relaxed it. r²SCAN in our DFT code at 500 eV (PAW, Γ point, dipole correction) then relaxed it for up to 12 steps, towards 0.12 eV/Å. Atoms tagged 0 stayed where the potentials put them, and those tagged 2 moved as one body. The undoped stacks' and crystalline oxides' values were calculated beforehand in our DFT code, with the same PAW files. A threshold shift is the vacuum step of a blank, which is the same stack with a layer of HfO₂, less this stack's. The learned potential is poor for open 4f shells, so it melted Y in place of Tb, and only the DFT relaxation tells the two apart. There Tb is trivalent, with its 4f electrons held in the core, so their levels are left out of the gap.", "check_against_measurements": "This method missed its check: for six elements, differences between mean shifts were 0.32 V off, where 0.25 was allowed and predicting no change gives 0.44. That supports a large change's direction, and not its size. The other quantities are unchecked. No measured shift was compared for Ba. No measured shift was compared for Tb.", "limits": "There is no silicon channel, gate metal or fixed charge, and the layer was put at the interface by hand. The potentials have no explicit long-range electrostatics. PET-MAD's energies favour large dipoles more than r²SCAN's do, so it probably exaggerates differences between layers. The slab's free faces can set its gap. The melt's height is fixed by an assumed volume for each oxide, which the added thickness mostly repeats.", "note": "This is one small glass. Its step scatters from glass to glass by 0.6 to 1.2 V, depending on the layer, so only the mean of many is a prediction. A state's shares are as our DFT code divides it among the atoms, and another division would give other shares.", "caution": "Some of these results are doubtful; see the notes after them.", "zero_of_the_shifts": "The blank only adds HfO₂ to HfO₂, which should shift nothing, yet its vacuum step lies 0.26 ± 0.05 V from that of the stack with no layer, for an unknown cause. So the zero of these shifts is unsure by about that much, and those from the blank were mostly more negative than the measured ones.", "threshold_shift_of_all_cells_V": {"mean": -1.059, "standard_error": 0.084, "cells": 127, "mean_from_the_stack_with_no_layer": -0.798}, "r2SCAN": {"vacuum_step_hafnia_less_silica_eV": 1.048, "slab_gap_eV": 2.956, "highest_filled_state_shares": {"Si": 0.0, "O": 0.94, "Hf": 0.04, "Ba": 0.01, "Tb": 0.0}, "lowest_empty_state_shares": {"Si": 0.32, "O": 0.65, "Hf": 0.0, "Ba": 0.03, "Tb": 0.0}, "threshold_shift_V": -2.315, "largest_force_left_eV_per_angstrom": 0.06, "dopants": {"Ba": {"effective_coordination_number": 5.94, "oxygen_bond_angstrom": 2.753, "share_of_its_oxygens_on_Si": 0.39, "share_of_its_oxygens_on_Hf": 0.74}, "Tb": {"effective_coordination_number": 4.99, "oxygen_bond_angstrom": 2.258, "share_of_its_oxygens_on_Si": 0.64, "share_of_its_oxygens_on_Hf": 0.64}}, "Si_O_Si_bridges": 40, "oxygens_on_one_Si": 16, "O_O_bonds": 0}, "structure_from_the_learned_potentials": {"cell_angstrom": [10.5, 10.5, 30.0], "elements": "Si O Si O O O O O O Si O O Si O O O Si O O O Si O O O Si O O O O O Si O Si Si Si Si Si Si O O O O O Si Si O O O Si O O Si O Si Si O O Si O Si O O O O Si O O O O O Si O O O O Hf O O O O Hf O O Hf O Hf Hf O O O O O Hf O Hf O Hf O Hf Hf Hf O Hf O Hf O Hf O Hf O O Hf O O Hf O Hf O O O O O O Hf Hf Hf Hf O O O O Hf O O O O O O O O O Hf O O Ba O Tb O Ba O O Tb Ba Ba Ba O Ba O O O O", "tags": "11010110011110111000000011111010111100011100100100101001100110111001000112222112122212121111211211121212221122211211221112111221122222221111221211111111111111111", "positions_angstrom": [[6.247, 5.265, 15.291], [9.387, 10.438, 11.448], [9.562, 9.841, 6.725], [0.343, 6.822, 14.59], [8.583, 8.67, 6.117], [7.121, 5.616, 16.664], [4.377, 1.756, 11.412], [3.155, 3.699, 8.28], [9.185, 4.072, 6.02], [2.997, 5.196, 12.721], [1.113, 8.698, 12.768], [10.268, 2.666, 12.273], [10.363, 7.95, 13.58], [2.905, 9.26, 8.013], [4.944, 8.619, 9.451], [5.745, 3.46, 10.049], [3.418, 8.132, 9.288], [1.441, 1.63, 7.716], [7.373, 2.01, 6.2], [2.531, 6.176, 7.73], [7.741, 3.559, 6.651], [5.068, 5.57, 8.01], [2.299, 7.861, 5.789], [6.284, 1.317, 8.471], [3.566, 0.961, 12.593], [1.393, 2.866, 10.047], [7.084, 9.889, 10.281], [6.298, 0.284, 15.545], [6.265, 3.131, 12.683], [8.574, 0.166, 7.742], [6.521, 8.409, 9.807], [7.752, 3.458, 8.307], [2.572, 8.425, 12.131], [6.884, 2.56, 9.347], [5.15, 3.224, 11.556], [3.44, 4.969, 15.854], [7.122, 0.737, 7.215], [2.515, 6.272, 6.112], [0.587, 4.054, 7.736], [2.047, 1.625, 12.424], [4.292, 1.321, 13.972], [3.517, 6.461, 9.736], [2.121, 0.061, 5.812], [1.067, 1.28, 6.147], [7.697, 7.002, 17.359], [4.037, 5.784, 5.636], [10.129, 0.573, 5.812], [8.575, 7.729, 16.188], [3.575, 5.255, 8.564], [0.416, 9.106, 7.237], [4.164, 4.5, 11.826], [7.108, 8.424, 6.816], [6.935, 5.871, 14.017], [5.492, 5.781, 6.449], [1.964, 9.177, 6.687], [3.021, 6.883, 12.56], [2.37, 8.545, 10.494], [1.657, 3.068, 8.452], [7.347, 8.009, 8.375], [1.232, 2.9, 11.683], [9.626, 9.232, 14.32], [6.373, 9.893, 6.656], [3.487, 9.762, 12.489], [1.641, 4.454, 12.128], [7.871, 0.46, 11.226], [0.985, 2.749, 5.438], [1.237, 5.369, 5.564], [7.822, 1.909, 10.488], [6.233, 7.219, 6.183], [6.572, 4.59, 6.123], [0.334, 4.105, 6.135], [6.974, 7.423, 10.935], [0.417, 7.183, 20.734], [2.371, 8.234, 22.742], [0.608, 3.3, 24.557], [4.12, 7.12, 23.028], [5.866, 5.713, 22.543], [0.564, 9.976, 19.855], [0.516, 8.387, 17.483], [7.624, 0.493, 24.494], [2.137, 0.676, 20.313], [4.116, 3.304, 24.555], [0.615, 0.491, 24.5], [4.114, 1.869, 23.03], [0.01, 4.48, 19.698], [0.62, 7.117, 23.035], [9.308, 5.924, 20.343], [7.612, 3.303, 24.553], [3.948, 3.72, 16.808], [7.972, 4.408, 20.422], [7.319, 0.543, 12.771], [5.524, 1.617, 18.063], [9.363, 4.453, 24.13], [7.577, 6.974, 20.88], [6.125, 5.454, 20.494], [2.359, 0.457, 22.545], [5.761, 1.441, 20.152], [2.439, 1.786, 18.794], [6.197, 10.18, 17.471], [2.362, 4.452, 24.13], [9.429, 2.784, 20.037], [5.864, 2.984, 22.735], [9.708, 9.5, 16.455], [4.113, 5.744, 24.496], [0.61, 1.866, 23.028], [4.126, 8.552, 24.557], [6.398, 1.842, 14.282], [7.705, 1.71, 20.792], [5.865, 4.454, 24.124], [7.62, 8.553, 24.555], [5.871, 8.237, 22.733], [4.523, 7.914, 18.975], [0.58, 1.99, 20.952], [9.363, 5.713, 22.549], [5.85, 3.743, 17.782], [5.479, 3.553, 19.809], [9.373, 9.705, 24.126], [9.374, 8.234, 22.742], [2.828, 6.969, 18.705], [10.449, 0.8, 15.771], [8.318, 10.252, 17.555], [0.625, 8.55, 24.562], [5.473, 5.739, 18.635], [1.419, 8.261, 19.341], [9.234, 2.484, 16.629], [7.616, 1.869, 23.024], [5.873, 9.702, 24.125], [6.034, 10.048, 19.578], [3.978, 1.616, 20.97], [5.868, 0.46, 22.543], [7.611, 5.745, 24.502], [7.62, 7.12, 23.029], [4.117, 0.493, 24.498], [2.361, 2.981, 22.745], [9.369, 0.46, 22.538], [2.356, 5.708, 22.547], [9.998, 1.982, 18.392], [4.614, 6.936, 20.809], [3.09, 9.316, 19.819], [6.598, 8.03, 17.938], [0.614, 5.742, 24.507], [2.372, 9.702, 24.13], [2.154, 5.54, 16.574], [9.362, 2.987, 22.737], [8.538, 9.605, 20.351], [8.882, 6.539, 18.411], [0.154, 6.126, 16.62], [7.717, 3.126, 17.75], [6.904, 8.285, 13.393], [8.395, 2.152, 14.679], [6.168, 3.625, 15.435], [9.764, 0.889, 13.532], [3.046, 1.072, 16.585], [9.159, 4.735, 13.403], [9.776, 8.291, 10.215], [3.074, 4.689, 14.252], [2.603, 4.302, 19.662], [4.78, 5.914, 15.634], [9.383, 7.324, 12.477], [9.952, 4.17, 16.003], [4.407, 9.326, 17.411]]}, "structure_after_r2SCAN": {"cell_angstrom": [10.5, 10.5, 30.0], "elements": "Si O Si O O O O O O Si O O Si O O O Si O O O Si O O O Si O O O O O Si O Si Si Si Si Si Si O O O O O Si Si O O O Si O O Si O Si Si O O Si O Si O O O O Si O O O O O Si O O O O Hf O O O O Hf O O Hf O Hf Hf O O O O O Hf O Hf O Hf O Hf Hf Hf O Hf O Hf O Hf O Hf O O Hf O O Hf O Hf O O O O O O Hf Hf Hf Hf O O O O Hf O O O O O O O O O Hf O O Ba O Tb O Ba O O Tb Ba Ba Ba O Ba O O O O", "tags": "11010110011110111000000011111010111100011100100100101001100110111001000112222112122212121111211211121212221122211211221112111221122222221111221211111111111111111", "positions_angstrom": [[6.237, 5.301, 15.162], [9.418, 10.415, 11.351], [9.562, 9.841, 6.725], [0.365, 6.826, 14.573], [8.583, 8.67, 6.117], [7.156, 5.676, 16.488], [4.347, 1.77, 11.334], [3.155, 3.699, 8.28], [9.185, 4.072, 6.02], [3.017, 5.217, 12.668], [1.113, 8.67, 12.719], [10.262, 2.719, 12.222], [10.374, 7.936, 13.554], [2.905, 9.26, 8.013], [4.957, 8.604, 9.416], [5.741, 3.468, 10.0], [3.426, 8.138, 9.288], [1.441, 1.63, 7.716], [7.373, 2.01, 6.2], [2.531, 6.176, 7.73], [7.741, 3.559, 6.651], [5.068, 5.57, 8.01], [2.299, 7.861, 5.789], [6.284, 1.317, 8.471], [3.562, 0.99, 12.545], [1.389, 2.883, 10.03], [7.065, 9.914, 10.237], [6.341, 0.27, 15.407], [6.274, 3.109, 12.592], [8.574, 0.166, 7.742], [6.529, 8.42, 9.808], [7.752, 3.458, 8.307], [2.581, 8.436, 12.113], [6.887, 2.556, 9.344], [5.136, 3.226, 11.502], [3.466, 4.975, 15.777], [7.122, 0.737, 7.215], [2.515, 6.272, 6.112], [0.587, 4.054, 7.736], [2.044, 1.669, 12.405], [4.313, 1.366, 13.899], [3.509, 6.461, 9.727], [2.121, 0.061, 5.812], [1.067, 1.28, 6.147], [7.714, 7.042, 17.229], [4.037, 5.784, 5.636], [10.129, 0.573, 5.812], [8.6, 7.775, 16.067], [3.575, 5.255, 8.564], [0.416, 9.106, 7.237], [4.164, 4.51, 11.75], [7.108, 8.424, 6.816], [6.876, 5.892, 13.855], [5.492, 5.781, 6.449], [1.964, 9.177, 6.687], [3.061, 6.899, 12.526], [2.389, 8.557, 10.478], [1.657, 3.068, 8.452], [7.347, 8.009, 8.375], [1.233, 2.941, 11.666], [9.654, 9.246, 14.242], [6.373, 9.893, 6.656], [3.465, 9.798, 12.456], [1.651, 4.502, 12.063], [7.908, 0.451, 11.173], [0.985, 2.749, 5.438], [1.237, 5.369, 5.564], [7.856, 1.907, 10.445], [6.233, 7.219, 6.183], [6.572, 4.59, 6.123], [0.334, 4.105, 6.135], [6.997, 7.453, 10.939], [0.497, 7.235, 20.612], [2.468, 8.31, 22.612], [0.705, 3.376, 24.427], [4.217, 7.196, 22.898], [5.962, 5.789, 22.413], [0.657, 10.038, 19.749], [0.554, 8.424, 17.41], [7.721, 0.569, 24.364], [2.24, 0.722, 20.201], [4.213, 3.38, 24.425], [0.711, 0.567, 24.37], [4.211, 1.945, 22.9], [0.067, 4.561, 19.484], [0.717, 7.193, 22.905], [9.382, 5.988, 20.225], [7.709, 3.379, 24.423], [3.988, 3.73, 16.703], [8.068, 4.469, 20.347], [7.381, 0.558, 12.716], [5.581, 1.668, 17.953], [9.459, 4.529, 24.0], [7.663, 7.047, 20.743], [6.22, 5.516, 20.378], [2.455, 0.532, 22.415], [5.855, 1.504, 20.056], [2.505, 1.832, 18.675], [6.231, 10.238, 17.377], [2.459, 4.528, 24.0], [9.526, 2.859, 19.977], [5.961, 3.06, 22.605], [9.758, 9.514, 16.369], [4.209, 5.82, 24.366], [0.707, 1.942, 22.898], [4.223, 8.628, 24.427], [6.435, 1.87, 14.226], [7.8, 1.778, 20.671], [5.962, 4.53, 23.994], [7.716, 8.629, 24.425], [5.967, 8.312, 22.603], [4.572, 7.937, 18.842], [0.712, 2.097, 20.825], [9.46, 5.789, 22.419], [5.88, 3.779, 17.68], [5.582, 3.606, 19.709], [9.47, 9.781, 23.996], [9.47, 8.31, 22.611], [2.878, 7.014, 18.561], [10.514, 0.809, 15.675], [8.362, 10.305, 17.418], [0.722, 8.625, 24.432], [5.568, 5.782, 18.51], [1.506, 8.321, 19.249], [9.287, 2.476, 16.566], [7.712, 1.945, 22.894], [5.97, 9.778, 23.995], [6.143, 10.121, 19.463], [4.063, 1.695, 20.839], [5.964, 0.536, 22.413], [7.708, 5.821, 24.372], [7.717, 7.196, 22.899], [4.214, 0.569, 24.368], [2.458, 3.057, 22.615], [9.465, 0.535, 22.408], [2.453, 5.784, 22.417], [9.983, 1.972, 18.344], [4.685, 6.979, 20.672], [3.183, 9.362, 19.713], [6.614, 8.077, 17.781], [0.711, 5.818, 24.377], [2.468, 9.778, 24.0], [2.19, 5.548, 16.492], [9.459, 3.063, 22.606], [8.644, 9.681, 20.231], [8.879, 6.567, 18.287], [0.184, 6.114, 16.622], [7.747, 3.2, 17.563], [6.934, 8.353, 13.476], [8.42, 2.175, 14.616], [6.172, 3.664, 15.306], [9.793, 0.907, 13.467], [3.044, 1.102, 16.475], [9.145, 4.746, 13.44], [9.742, 8.189, 10.234], [3.101, 4.667, 14.177], [2.666, 4.335, 19.671], [4.779, 5.948, 15.542], [9.38, 7.294, 12.474], [10.039, 4.141, 15.924], [4.447, 9.394, 17.295]]}, "notes_on_the_results": {"known_limit": "Where our DFT code holds a lanthanide's 4f shell in the core, it uses pslibrary's PAW files with an added f projector. That projector was set by agreement with VASP, so a repeat in VASP isn't wholly independent. "}, "run_times": ["melt and quench of 2 cells with the learned potential PET-MAD, 64 runs (161 atoms): 2,252 to 5,806 s each on 4 vCPUs (AMD EPYC, Intel Xeon).", "r²SCAN relaxation in our DFT code, 127 runs (161 atoms): 147 to 1,047 s each on 16 vCPUs (AMD EPYC, Intel Xeon).", "HSE06 single point in our DFT code, 4 runs (161 atoms): 501 to 868 s each on 16 vCPUs (AMD EPYC, Intel Xeon)."]}